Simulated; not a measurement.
{"formula": "K2RuCl4F2", "space_group": "C2/m", "property": "orbital make-up of the electronic states", "method": {"name": "r²SCAN, with Löwdin's projections of the states", "program": "our DFT code", "known_error": "In our tests on 61 crystals, our DFT code and VASP agreed within 0.05 eV on a centre and 1 point on a share nine times in ten, but another choice of orbitals often changes a share by 10 to 60% of itself, and typically moves a centre by 0.1 eV, or by 0.3 for an early metal's d and 0.7 for a metal's p."}, "notes": ["Our DFT code projects the states on free atoms' orbitals, made orthogonal by Löwdin's method, and our own script averages over energy, so counts and shares are approximate.", "A shell's centre is the mean energy of the middle 80% of its filled states, over all its element's atoms, and its marks are the means around their 10% and 90% points. Its count includes its share of the bonds, so a formally empty shell has one too.", "What a shell has below the lowest energy that is counted, as in the 2s bands of N, O and F, is left out, so its count can be short.", "Energies are from the valence-band top, and states are counted down to −12 eV, or −17 for K 3p. A shell may have gaps between its marks, so its centre is a mean and needn't be a level. Weight in a distant band can pull a mark far out, and the centre too.", "The shares of the highest filled and the lowest empty state are means over any states that are degenerate with them. Those within 0.3 eV can differ, since a flatter band nearby can outweigh that state.", "The rest of the states lies in shells that aren't named, such as most elements' outer s, or in no orbital, as between the atoms. Most metals' empty p shells aren't projected on, so their neighbours' counts and shares take in part of that weight.", "The remaining notes are on the crystal's structure and ground state.", "r²SCAN can choose the wrong magnetic order, or give one to a crystal that really has none."], "caution": "The crystal's structure or ground state is in some doubt; see the notes after the results.", "values": {"filled_shells": {"K 3p": {"electrons_per_atom": 6.0, "centre_eV": -12.5, "lower_mark_eV": -12.6, "upper_mark_eV": -12.4}, "Ru 4d": {"electrons_per_atom": 6.0, "centre_eV": -3.43, "lower_mark_eV": -6.1, "upper_mark_eV": -0.4}, "Cl 3p": {"electrons_per_atom": 5.5, "centre_eV": -2.53, "lower_mark_eV": -4.6, "upper_mark_eV": -1.2}, "F 2p": {"electrons_per_atom": 5.5, "centre_eV": -4.53, "lower_mark_eV": -6.4, "upper_mark_eV": -2.3}}, "shares_within_0.3_eV_of_the_valence_band_top_percent": {"Ru 4d": 63, "Cl 3p": 35, "the rest": 2}, "shares_within_0.3_eV_of_the_conduction_band_bottom_percent": {"Ru 4d": 72, "F 2p": 14, "Cl 3p": 12, "the rest": 2}, "shares_of_the_highest_filled_state_percent": {"Ru 4d": 61, "Cl 3p": 37, "the rest": 2}, "shares_of_the_lowest_empty_state_percent": {"Ru 4d": 72, "F 2p": 14, "Cl 3p": 11, "the rest": 3}}, "structure": {"cell": {"a": 10.804, "b": 6.932, "c": 5.502, "beta": 101.52}, "sites": [["K", "4i", 0.3314, 0, 0.6863], ["Ru", "2a", 0, 0, 0], ["Cl", "8j", 0.096, 0.2431, 0.8045], ["F", "4i", 0.1417, 0, 0.2664]], "relaxed_in": "r²SCAN", "starting_structure": "a calculated one from the Alexandria database"}, "ground_state": {"method": "r²SCAN", "program": "our DFT code", "energy_above_hull_meV_per_atom": 15, "magnetic_order": "antiferromagnetic"}, "notes_on_the_results": {"notes": ["The highest energy at which K 3p holds most of the states is −12.41 eV, and the next band begins 5.60 eV above that.", "The remaining notes are on the crystal's structure and ground state.", "Without a U, the gap in r²SCAN of a compound with moments on an open d shell can be several times too narrow.", "The ground state leaves out spin–orbit coupling, which is strong on Ru, and can change or remove the moments, and with them the order and any gap."]}, "run_times": {"this_property": ["Our DFT code, r²SCAN single point with density of states (18 atoms, 5×5×5 k-mesh, 10×10×10 k-mesh for the density of states, spin-polarised): 2.9 min on 16 vCPUs (Intel Xeon)."]}}